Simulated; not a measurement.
{"formula": "GdPd3As2", "space_group": "C2/m", "property": "orbital make-up of the electronic states", "method": {"name": "r²SCAN, with Löwdin's projections of the states", "program": "our DFT code", "known_error": "In our tests on 61 crystals, our DFT code and VASP agreed within 0.05 eV on a centre and 1 point on a share nine times in ten, but another choice of orbitals often changes a share by 10 to 60% of itself, and typically moves a centre by 0.1 eV, or by 0.3 for an early metal's d and 0.7 for a metal's p."}, "notes": ["Our DFT code projects the states on free atoms' orbitals, made orthogonal by Löwdin's method, and our own script averages over energy, so counts and shares are approximate.", "A shell's centre is the mean energy of the middle 80% of its filled states, over all its element's atoms, and its marks are the means around their 10% and 90% points. Its count includes its share of the bonds, so a formally empty shell has one too.", "r²SCAN puts Gd's filled 4f states about 3 eV too high, and its empty ones too low.", "Energies are from the Fermi level, and states are counted down to −12 eV, or −17 for Gd 5d, As 4s and As 4p. A shell may have gaps between its marks, so its centre is a mean and needn't be a level. Weight in a distant band can pull a mark far out, and the centre too.", "Densities of states are of both spins, and are converged to about 5%, except beside narrow peaks and in dips. Those at the Fermi level are averaged over about 0.1 eV, so beside a steep edge they take in its tail.", "The rest of the states lies in shells that aren't named, such as most elements' outer s, or in no orbital, as between the atoms. Most metals' empty p shells aren't projected on, so their neighbours' counts and shares take in part of that weight.", "The d shell of Gd is wide enough to take in part of the neighbours' states, so its weight in the filled states and at the Fermi level can be too high.", "These states are calculated without spin–orbit coupling, which would split Gd 4f.", "The remaining notes are on the crystal's structure and ground state.", "r²SCAN can choose the wrong magnetic order in a metal."], "caution": "The crystal's structure or ground state is in some doubt; see the notes after the results.", "structure": {"cell": {"a": 16.642, "b": 4.057, "c": 10.012, "beta": 107.69}, "sites": [["Gd", "2a", 0, 0, 0], ["Gd", "4i", 0.1531, 0, 0.7002], ["Pd", "2d", 0, 0.5, 0.5], ["Pd", "4i", 0.0428, 0, 0.3309], ["Pd", "4i", 0.2225, 0, 0.3895], ["Pd", "4i", 0.3198, 0, 0.0337], ["Pd", "4i", 0.3778, 0, 0.8013], ["As", "4i", 0.1995, 0, 0.132], ["As", "4i", 0.364, 0, 0.5453], ["As", "4i", 0.4601, 0, 0.2116]], "relaxed_in": "r²SCAN", "starting_structure": "a calculated one from the Materials Project"}, "values": {"filled_shells": {"Gd 5d": {"electrons_per_atom": 2.0, "centre_eV": -3.04, "lower_mark_eV": null, "upper_mark_eV": -0.5}, "Gd 4f": {"electrons_per_atom": 7.1, "centre_eV": -5.9, "lower_mark_eV": -6.0, "upper_mark_eV": -5.8}, "Pd 4d": {"electrons_per_atom": 9.2, "centre_eV": -3.48, "lower_mark_eV": -5.5, "upper_mark_eV": -1.6}, "As 4s": {"electrons_per_atom": 1.6, "centre_eV": -12.04, "lower_mark_eV": -12.9, "upper_mark_eV": -6.4}, "As 4p": {"electrons_per_atom": 3.6, "centre_eV": -4.26, "lower_mark_eV": -6.5, "upper_mark_eV": -0.9}}, "states_at_the_fermi_level_per_eV_per_atom": 0.43, "mean_states_per_eV_per_atom_in_ranges_from_the_fermi_level": {"−1.5 to 0 eV": 0.49, "−0.3 to 0 eV": 0.43, "0 to 0.3 eV": 0.39, "0 to 1.5 eV": 1.09}, "shares_at_the_fermi_level_percent": {"Pd 4d": 40, "As 4p": 32, "Gd 5d": 17, "As 4s": 2, "Gd 4f": 2, "the rest": 6}, "states_at_the_fermi_level_per_eV_per_atom_of_its_element": {"Gd 5d": 0.45, "Gd 4f": 0.058, "Pd 4d": 0.34, "As 4s": 0.03, "As 4p": 0.41}}, "ground_state": {"method": "r²SCAN", "program": "our DFT code", "energy_above_hull_meV_per_atom": 0, "magnetic_order": "antiferromagnetic", "kind_of_order_is_decided_in_this_method": false}, "notes_on_the_results": {"notes": ["Part of Gd 5d lies far down, among the s bands, which pull its lower mark down to −8.7 eV, so that isn't given as a value.", "Within 1.5 eV of the Fermi level the density of states, per eV and atom and averaged over about 0.1 eV, is highest (4.01) at +1.20 eV. It stays above half of that from +1.07 to +1.38 eV. Within 1.5 eV of the Fermi level it is lowest (0.31) at +0.50 eV.", "The remaining notes are on the crystal's structure and ground state.", "The magnetic order is undecided, since the lowest states are too close to rank with confidence."]}, "run_times": {"this_property": ["Our DFT code, r²SCAN single point with density of states (36 atoms, 108 k-points, 560-point k-mesh for the density of states, spin-polarised): 8.7 min on 32 vCPUs (AMD EPYC)."]}}